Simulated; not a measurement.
{"formula": "Ca6SnO8", "space_group": "Fm-3m", "property": "Mössbauer parameters", "of": {"nucleus": "119Sn"}, "method": {"name": "r²SCAN", "program": "dft", "known_error": "In our tests its isomer shifts missed 27 measured ones by 0.12 mm/s on average, and its splittings were typically a quarter off, and too large for tin(II)."}, "notes": ["The parameters are for atoms at rest.", "The isomer shift is against CaSnO₃ or SnO₂, from the density at the nucleus by a straight line that is fitted to measured shifts. How well it ranks similar crystals hasn't been tested.", "The values leave out spin–orbit coupling.", "The remaining notes are on the crystal's structure and ground state.", "The gap in r²SCAN is typically 20 to 30% too narrow, by our tests."], "structure": {"cell": {"a": 9.522}, "sites": [["Ca", "24d", 0, 0.25, 0.25], ["Sn", "4a", 0, 0, 0], ["O", "8c", 0.25, 0.25, 0.25], ["O", "24e", 0.2208, 0, 0]], "relaxed_in": "r²SCAN", "starting_structure": "a calculated one, made by putting other elements into a structure from the Materials Project or the Crystallography Open Database and relaxing it with the learned potential PET-OMat"}, "values": {"sites": {"Sn": {"isomer_shift_mm_per_s": 0.24, "quadrupole_splitting_mm_per_s": 0}}}, "ground_state": {"method": "r²SCAN", "program": "dft", "energy_above_hull_meV_per_atom": 14, "magnetic_order": "none"}, "notes_on_the_results": {"notes": ["By Löwdin's projections, Sn's valence shell holds 0.81 s and 1.54 p electrons. These counts move charge from anions to cations, so they compare only between sites with like neighbours, and to about 0.03 electron. In a few test crystals an s electron was worth about +3.6 mm/s of shift, and a p electron −0.4."]}, "run_times": {"this_property": ["r²SCAN single point with electric field gradients (15 atoms, 6×6×6 k-mesh): 4 s on 4 vCPUs (AMD EPYC).", "r²SCAN single point (15 atoms, 6×6×6 k-mesh): 5 s on 4 vCPUs (AMD EPYC).", "Together these used 36 vCPU-seconds."]}}